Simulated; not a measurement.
{"formula": "Be(OH)2", "space_group": "P4_12_12", "property": "spin–orbit splittings at the band edges", "method": {"name": "r²SCAN with spin–orbit coupling", "program": "dft", "known_error": "In our tests on 11 semiconductors with no atom heavier than tellurium, r²SCAN's split-off energies were typically 5% under the measured ones (in Carrier and Wei, arXiv:cond-mat/0403409), while its gaps are usually too narrow, and its spin splittings have had only one test against measurement (Sakano et al., arXiv:1205.3005)."}, "notes": ["The bands, and so the gap, were made self-consistent with spin–orbit coupling, with no atom moved.", "Coordinates of k are in the reciprocal axes of the conventional cell.", "The remaining notes are on the crystal's structure and ground state.", "A real form can lie above another if it is made at high pressure or temperature. DFT can also misrank two forms, as r²SCAN puts rutile above anatase, and hcp Co above bcc.", "The gap in r²SCAN is typically 20 to 30% too narrow, by our tests."], "structure": {"cell": {"a": 4.786, "c": 5.878}, "sites": [["Be", "4a", 0.1694, 0.1694, 0], ["O", "8b", 0.1665, 0.7742, 0.478], ["H", "8b", 0.0821, 0.7432, 0.932]], "relaxed_in": "r²SCAN", "starting_structure": "a calculated one from the Materials Project"}, "values": {"r²SCAN_gap_without_the_coupling_eV": 6.21, "r²SCAN_gap_with_the_coupling_eV": 6.21, "valence_top_at": "near k = (0.15, 0.15, 0)", "conduction_bottom_at": "Γ", "valence_spin_splitting_meV": 6, "conduction_spin_splitting_meV": 0, "conduction_spin_splitting_coefficient_α_eV_Å": "under 0.05"}, "ground_state": {"method": "r²SCAN", "program": "dft", "energy_above_hull_meV_per_atom": 15, "magnetic_order": "none"}, "notes_on_the_results": {"notes": ["Without the coupling, neither edge is a threefold level that lies clear of the other bands, so no split-off energy is given.", "Spins at the valence edge: the band's two branches lie 5.7 meV apart. The edge is a valley away from the k-points at which time reversal makes them meet, so it has no linear coefficient.", "Spins at the conduction edge: the band's two branches lie within 1 meV of each other. Near Γ they have no splitting that is linear in k, or one with a coefficient under 0.05 eV Å.", "The remaining notes are on the crystal's structure and ground state.", "The crystal's relaxation began in space group P2_12_12_1 with 20 atoms in the primitive cell, and ended within 0.03 Å of the higher symmetry of space group P4_12_12.", "The crystal lies 15 meV per atom above another structure of this formula, a measured one (COD 9014803) in space group P2_12_12_1."]}, "run_times": {"this_property": ["r²SCAN+SOC single point with band energies (20 atoms, 64 k-points, with a search for the band edges over many further k-points): 15 s on 16 vCPUs (Intel Xeon)."]}}